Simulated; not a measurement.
{"formula": "Gd0.5Ca0.5TiO3", "space_group": "Pnma", "property": "random alloy", "of": {"alloy": "Gd1-xCaxTiO3", "x": 0.5}, "method": {"name": "r²SCAN+U (U = 1.4 eV on Ti) on a special quasirandom cell of 80 atoms, at 0 K and without the entropy of mixing; the gap is HSE06's without spin–orbit coupling, from that cell's highest filled level to its lowest empty one", "program": "The DFT code, and icet 4.0 for the arrangement", "known_error": "In our tests on seven magnetic oxides of Ti or V, HSE06's gap was 0.9 to 2.2 eV wider than the measured one."}, "notes": ["The gap is that of one small arrangement, whose outermost levels may lie on a few atoms, so it can differ in a larger cell.", "HSE06 can hold up the moments of an open d shell, and open a false gap in a compound that is really a metal, or make a real gap far too wide.", "r²SCAN+U can choose the wrong magnetic order for an end member, or give one to a crystal that really has none.", "The distances are means over each shared site's 8 nearest atoms."], "caution": "Some of these results are doubtful; see the notes after them.", "values": {"band_gap_eV": 1.16, "mixing_energy_meV_per_atom": -3.0, "interaction_parameter_eV_per_shared_site": -0.059, "formation_energy_eV_per_atom": -3.505, "net_spin_moment_μB_per_atom": 0.6, "mean_sizes_of_spin_moments_in_atomic_spheres_μB": {"Gd": 6.84, "Ti": 0.35}, "density_g_per_cm3": 5.6, "volume_Å3_per_atom": 11.53, "volume_above_vegards_law_percent": 0.2, "mean_nearest_neighbour_distances_Å": {"Gd–O": 2.46, "Ca–O": 2.51}}, "structure": {"cell": {"a": 5.567, "b": 7.673, "c": 5.4}, "sites": [[{"Gd": 0.5, "Ca": 0.5}, "4c", 0.0572, 0.25, 0.4862], ["Ti", "4a", 0, 0, 0], ["O", "4c", 0.4734, 0.25, 0.5947], ["O", "8d", 0.2022, 0.549, 0.7014]], "relaxed_in": "r²SCAN+U", "starting_structure": "one between the relaxed GdTiO3 and CaTiO3, both begun in the structure of GdTiO3, which is a calculated one from the Materials Project"}, "ground_state": {"method": "r²SCAN+U", "program": "dft", "energy_above_hull_meV_per_atom": 0}, "notes_on_the_results": {"notes": ["The cell's spins were started in the ferrimagnetic order that was found for GdTiO3, with its ions' orbitals filled as in the end members. No other start was tried, so a lower state may exist, and a real alloy's spins may be disordered. The mixing energy is taken from each end member's own lowest state, which for CaTiO3 has no moments.", "Of its spins, 8 of the 8 on Ti ended against the net moment, and none had turned over.", "The structure is the supercell's average, in GdTiO3's symmetry, and the atoms lie up to 0.10 Å from its sites. A learned potential took the relaxation's first steps, and DFT finished it.", "The formation energy is relative to fcc Ca, ferromagnetic hcp Gd, Ti's fitted energy and O₂'s fitted energy.", "Another structure of this formula, one built by analogy with a form of CaPrTi₂O₆, in space group Pc, lies 1 meV per atom above the crystal, which counts as a tie, and has nearly the same volume."]}, "run_times": {"this_property": ["r²SCAN+U single point, 27 runs (20 atoms, spin-polarised): from 12 s (24 k-points, light settings) to 42 s (180 k-points) on 4 vCPUs, summing to 11 min.", "r²SCAN+U single point, 18 runs (spin-polarised): from 9 s to 32 s (both of those: 20 atoms, 36 k-points, light settings) on 16 vCPUs, summing to 5.0 min.", "r²SCAN+U search for the lowest filling of the orbitals, 2 runs (20 atoms, 18 k-points, spin-polarised, light settings): 18 s to 3.8 min each on 4 vCPUs.", "r²SCAN+U relaxation, 2 runs (20 atoms, spin-polarised): 14 s (36 k-points, 6 steps) and 60 s (90 k-points, 8 steps) on 16 vCPUs.", "r²SCAN+U single point with band energies, 3 runs (20 atoms, 180 k-points, spin-polarised): from 13 s (bands at 10 k-points) to 26 s (bands at 73 k-points) on 16 vCPUs (AMD EPYC), summing to 56 s.", "The learned potential PET-MAD, first guess at the structure, which DFT may not use (20 atoms): 15 s on 4 vCPUs (AMD EPYC).", "r²SCAN+U single point, 3 runs (20 atoms): from 19 s (36 k-points, spin-polarised) to 24 s (200 k-points) on 4 vCPUs (AMD EPYC), summing to 63 s.", "r²SCAN+U single point (80 atoms, 48 k-points, spin-polarised): 7.3 min on 16 vCPUs (AMD EPYC).", "r²SCAN+U relaxation, 2 runs (20 atoms, 36 k-points, 5 steps): 16 to 20 s each on 4 vCPUs (AMD EPYC).", "r²SCAN+U relaxation (80 atoms, 3×3×3 k-mesh, spin-polarised, 5 steps): 9.2 min on 16 vCPUs (AMD EPYC).", "r²SCAN+U single point with band energies, 5 runs: from 12 s (20 atoms, 200 k-points, bands at 36 k-points) to 12 min (80 atoms, 48 k-points, bands at 59 k-points, spin-polarised) on 16 vCPUs (AMD EPYC), summing to 29 min.", "The learned potential PET-OMat, relaxations of the shaken end members, with the choice of their supercell (80 atoms): 54 s on 4 vCPUs (AMD EPYC).", "icet and the learned potential PET-OMat, search for a special quasirandom structure, and its relaxation to start DFT from (80 atoms): 43 s on 4 vCPUs (AMD EPYC).", "r²SCAN+U relaxation, unconverged, 3 runs (80 atoms, 3×3×3 k-mesh, spin-polarised): from 11 min to 17 min (both of those: 6 steps) on 16 vCPUs (AMD EPYC), summing to 43 min.", "HSE06 single point (80 atoms, 8 k-points, spin-polarised): 4.0 min on 32 vCPUs (Intel Xeon).", "Together these used 29 vCPU-hours.", "Its runs, timed or not, include those on its pure end members."]}}